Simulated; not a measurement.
{"formula": "Sr3Hf2O7", "space_group": "I4/mmm", "property": "Seebeck coefficient against doping and temperature", "of": {"carriers": "electrons"}, "method": {"name": "Boltzmann equation at a constant relaxation time, on HSE06's bands with spin–orbit coupling, as our own script fitted them to its levels and r²SCAN's", "program": "The DFT code and BoltzTraP2 26.3.1", "known_error": "In our only tests with gaps over 1 eV in r²SCAN, on three oxides and TiCoSb, whose gaps reach 2.2 eV, it fell short of all 14 measured coefficients, typically by a third. Our checks add no k-points between the lines that a note describes, so a value can occasionally be off by several times what they show, above all where many bands cross near an edge, as in a supercell."}, "notes": ["Each mass is that of one parabolic band with as many electrons and the same conductivity or Seebeck coefficient.", "While one sign of carrier conducts, the coefficient depends on how the relaxation time changes with energy, and not on its length. The second set of values has scattering in proportion to the density of states, which in doped crystals missed measurements by more, nearly always falling short, and sometimes had the wrong sign.", "Doping only moves the Fermi level in the static crystal's bands, which is crude at 10²¹ per cm³. Phonon drag and polarons are left out, and whether the crystal can be so doped or so heated isn't calculated.", "The remaining notes are on the crystal's structure and ground state.", "The gap in r²SCAN is typically 20 to 30% too narrow, by our tests."], "caution": "Some of these results are doubtful; see the notes after them.", "structure": {"cell": {"a": 4.108, "c": 20.902}, "sites": [["Sr", "2a", 0, 0, 0], ["Sr", "4e", 0, 0, 0.1865], ["Hf", "4e", 0, 0, 0.4004], ["O", "2b", 0, 0, 0.5], ["O", "4e", 0, 0, 0.3014], ["O", "8g", 0, 0.5, 0.0979]], "relaxed_in": "r²SCAN", "starting_structure": "a calculated one from the Alexandria database"}, "values": {"net_doping_per_cm3": [1e+18, 1e+19, 1e+20, 1e+21], "seebeck_coefficient_microvolt_per_K": {"300 K": [-474, -277, -94, -31], "600 K": [-542, -344, -150, -63], "900 K": [-588, -390, -198, -92]}, "seebeck_coefficient_with_scattering_by_density_of_states_microvolt_per_K": {"300 K": [-449, -258, -93, 9], "600 K": [-524, -326, -129, 0], "900 K": [-553, -354, -154, -9]}, "seebeck_coefficient_by_axis_microvolt_per_K": {"a": {"300 K": [-475, -278, -94, -28], "600 K": [-542, -344, -150, -57], "900 K": [-587, -389, -196, -84]}, "c": {"300 K": [-399, -202, null, -173], "600 K": [null, null, null, -212], "900 K": [null, null, null, -229]}}, "conductivity_over_relaxation_time_1e18_per_ohm_m_s": {"300 K": [0.054, 0.53, 5.4, 39], "600 K": [0.053, 0.53, 5.3, 39], "900 K": [0.051, 0.51, 5.0, 38]}, "conductivity_over_relaxation_time_by_axis_1e18_per_ohm_m_s": {"a": {"300 K": [0.079, 0.79, 8.0, 57], "600 K": [0.079, 0.79, 7.8, 56], "900 K": [0.076, 0.76, 7.4, 55]}, "c": {"300 K": [0.0021, 0.019, null, 2.9], "600 K": [null, null, null, 4.4], "900 K": [null, null, null, 5.8]}}, "fermi_level_above_the_conduction_band_bottom_eV": {"300 K": [-0.08, -0.01, 0.08, 0.44], "600 K": [-0.21, -0.08, 0.07, 0.42], "900 K": [-0.35, -0.17, 0.04, 0.4]}, "conductivity_mass_in_electron_masses": {"300 K": [0.53, 0.53, 0.53, 0.73], "600 K": [0.53, 0.53, 0.54, 0.73], "900 K": [0.55, 0.55, 0.57, 0.73]}, "seebeck_mass_in_electron_masses": {"300 K": [0.86, 0.85, 0.72, 1.0], "600 K": [0.73, 0.72, 0.66, 1.1], "900 K": [0.69, 0.69, 0.68, 1.1]}, "highest_power_factor_over_relaxation_time_1e10_W_per_m_K2_s": {"300 K": 5.7, "600 K": 15, "900 K": 32}, "doping_at_that_power_factor_per_cm3": {"300 K": 4e+19, "600 K": 1e+21, "900 K": 1e+21}, "seebeck_coefficient_at_that_power_factor_microvolt_per_K": {"300 K": -155, "600 K": -63, "900 K": -92}, "with_a_coefficient_of_at_least_100_microvolt_per_K": {"highest_power_factor_over_relaxation_time_1e10_W_per_m_K2_s": {"600 K": 12, "900 K": 27}, "doping_at_that_power_factor_per_cm3": {"600 K": 8e+19, "900 K": 6e+20}, "seebeck_coefficient_at_that_power_factor_microvolt_per_K": {"600 K": -165, "900 K": -101}}, "gap_of_these_bands_eV": 5.25}, "ground_state": {"method": "r²SCAN", "program": "dft", "energy_above_hull_meV_per_atom": 27, "magnetic_order": "none"}, "notes_on_the_results": {"notes": ["The bands are r²SCAN's, corrected by a fit to HSE06's own levels at 48 k-points. Near the edges the fit misses a point that is left out of it by about 12 meV, on average.", "The bands have a gap of 5.25 eV, against a gap of 4.26 eV in r²SCAN with spin–orbit coupling.", "Within 0.3 eV of their bottom, the conduction bands have minima at Γ (one valley) and at the zone-boundary point k = (0, 0, 1) (one valley, 0.25 eV higher). Here k is in the reciprocal axes of the conventional cell. Valleys with a barrier of under 15 meV between them count as one. Where two bands cross, the interpolation can make the crossing look like a valley.", "The sums count the calculated bands' states within 1.2 eV of the band edges, with BoltzTraP2's limit on the Fermi function's argument (fd._FD_XMAX) set to 60. For the second set, our script finds the mean squared velocity at each energy in bins of 0.005 meV, on up to eight randomly shifted k-meshes.", "BoltzTraP2 interpolated the bands from 307 k-points that symmetry leaves distinct, and misses further points near the edges by about 1 meV. The crystal's lattice planes lie up to 10.5 Å apart, so each k-point near a band edge was put on a line of 12 across the zone, at right angles to those planes. As a check, the sums were repeated with lines of half as many, and with a Fourier series that is smoother from one line to the next, each time with other random shifts. That changes the given tables of Seebeck coefficients and conductivities by 1% or less, with a coefficient's size taken as at least 86 μV/K and at most 500. The values along an axis are null wherever it conducts under 2% as well as the best, since the fit's errors of a few meV can exceed the bands' own dispersion along it.", "The values without an axis are for grains of all orientations side by side. It can conduct under 5% as well along c as it does at best, so the coefficient there is of little use.", "The highest power factor is sought among the dopings of 10¹⁷ to 10²¹ per cm³ that give the coefficient the carriers' own sign, and leave the Fermi level within 0.5 eV of the gap. At 600 and 900 K it is still rising at one of those limits. At 600 and 900 K its coefficient is under 100 μV/K in size, so the carriers' own conduction of heat would leave a poor thermoelectric.", "The remaining notes are on the crystal's structure and ground state.", "Another structure of this formula, one from the Materials Project in space group Ccce, lies 15 meV per atom below the crystal."]}, "run_times": {"this_property": ["r²SCAN+SOC single point with band energies, 4 runs (12 atoms, 64 k-points): from 7 s (bands at 8 k-points) to 23 s (bands at 87 k-points) on 16 vCPUs (AMD EPYC), summing to 55 s.", "r²SCAN+SOC single point with band energies (12 atoms, 64 k-points, bands at 6 k-points): 16 s on 4 vCPUs (AMD EPYC).", "Gaussian-process model of a hybrid's correction to the bands, 4 runs: 1 to 2 s each on 4 vCPUs (Intel Xeon), summing to 5 s.", "HSE06+SOC single point with band energies, 3 runs (12 atoms, 25 k-points, light settings): from 60 s (bands at 12 k-points) to 80 s (bands at 18 k-points) on 16 vCPUs (AMD EPYC), summing to 3.5 min.", "r²SCAN+SOC single point with band energies, 2 runs (12 atoms, 64 k-points, bands at 82 k-points): 44 to 56 s each on 16 vCPUs (Intel Xeon).", "BoltzTraP2, band interpolation and Boltzmann transport, 3 runs (12 atoms, 15 bands): from 20 s (213 irreducible k-points) to 22 s (307 irreducible k-points) on 4 vCPUs (AMD EPYC), summing to 64 s.", "BoltzTraP2, band interpolation and search for valleys (12 atoms, 15 bands, 149 irreducible k-points): 2 s on 4 vCPUs (AMD EPYC).", "Together these used 1.7 vCPU-hours."]}}